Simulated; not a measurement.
{"formula": "LuAlO3", "space_group": "Imma", "property": "surface energy and band edges", "of": {"face": "(1 0 1)", "terminations": ["half a plane of O, with Al2O2 at 0.37 Å beneath it as cut", "half a plane of O, with Lu2O2 at 1.46 Å beneath it as cut"]}, "method": {"name": "r²SCAN on a slab", "program": "dft"}, "notes": ["The cut leaves half of one plane on each side, and a face that ends in a whole plane can have very different values.", "The cut breaks 16.6 Lu–O (2.17 to 2.66 Å) and 11.1 Al–O (1.87 to 1.92 Å) bonds per nm², for the two new faces together.", "The slab's two sides differ, so its energy and stress are their means, and any pair of numbers is in the order of the terminations.", "The slab is bare and stoichiometric. A learned potential (PET-OMat) chose its cut.", "The remaining notes are on the crystal's structure and ground state.", "The gap in r²SCAN is typically 20 to 30% too narrow, by our tests."], "caution": "Some of these results are doubtful; see the notes after them.", "values": {"mean_surface_energy_J_per_m2": null, "ionisation_energy_eV": null, "electron_affinity_eV": null}, "structure": {"cell": {"a": 5.167, "b": 7.413, "c": 5.179}, "sites": [["Lu", "4e", 0, 0.25, 0.48], ["Al", "4a", 0, 0, 0], ["O", "4e", 0, 0.25, 0.8997], ["O", "8g", 0.25, 0.0557, 0.25]], "relaxed_in": "r²SCAN", "starting_structure": "a guess, made by putting other elements into another crystal's structure, and relaxing or resizing it with learned potentials", "slab": {"atoms": 100, "thickness_A": 18.3, "surface_cell": {"a": 5.21, "b": 10.41, "gamma": 89.2}}}, "ground_state": {"method": "r²SCAN", "program": "dft", "energy_above_hull_meV_per_atom": 57, "magnetic_order": "none"}, "notes_on_the_results": {"notes": ["As cut, the slab has an electric field inside, from a polar cut or from charge that passes between its sides, and it wasn't relaxed. Another termination of this face needn't have one. Such a field tilts a slab's levels, and makes its energy depend on its thickness. So its figures are unreliable, and none is given as a value.", "The remaining notes are on the crystal's structure and ground state.", "Another structure of this formula, one from the Materials Project in space group Pnma, lies 50 meV per atom below the crystal."], "on_the_method": {"known_error": "None applies, since it gives no value."}}, "run_times": {"this_property": ["The learned potential PET-OMat, first guess at the structure, which DFT may not use (10 atoms): 10 s on 4 vCPUs (AMD EPYC).", "The learned potential PET-OMat, screening and relaxations of candidate slabs, 4 runs (at most 128 atoms): from 71 s (1 face) to 5.8 min (12 faces) on 16 vCPUs, summing to 12 min.", "r²SCAN relaxation in a fixed cell, 6 runs (cell with vacuum): from 15 s (40 atoms, 12 k-points, 5 steps) to 2.9 min (100 atoms, 4 k-points, 7 steps) on 16 vCPUs, summing to 8.4 min.", "r²SCAN single point, 19 runs: from 14 s (20 atoms, 88 k-points) to 16 min (100 atoms, 66 k-points, cell with vacuum) on 16 vCPUs, summing to 53 min.", "r²SCAN single point, 6 runs: from 11 s (10 atoms, 132 k-points) to 34 s (10 atoms, 120 k-points) on 4 vCPUs (Intel Xeon), summing to 2.0 min.", "r²SCAN single point with band energies, 3 runs (cell with vacuum): from 45 s (60 atoms, 12 k-points, bands at 29 k-points) to 4.4 min (160 atoms, 8 k-points, bands at 18 k-points) on 16 vCPUs (AMD EPYC), summing to 8.4 min.", "r²SCAN single point with band energies, 2 runs (10 atoms, bands at 1 k-point): 6 s (48 k-points) and 10 s (4×4×4 k-mesh) on 4 vCPUs (Intel Xeon).", "HSE06 single point with band energies (10 atoms, 48 k-points, bands at 1 k-point): 12 s on 16 vCPUs (Intel Xeon).", "HSE06 single point, 3 runs (cell with vacuum): from 44 s (40 atoms, 6 k-points) to 3.6 min (100 atoms, 4 k-points) on 16 vCPUs, summing to 7.1 min.", "Together these used 24 vCPU-hours.", "These runs were for 6 cuts of its faces together."]}}